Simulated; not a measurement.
{"formula": "TiPd4Al", "space_group": "C2/m", "property": "Bader charges", "method": {"name": "r²SCAN, with Bader's analysis of the density", "program": "our DFT code", "known_error": "In our tests on over 100 crystals, our DFT code's and VASP's mean charges of an element differed by 0.01 e in the median, and by about 0.3 e at most, in perchlorates, where our DFT code's match a calculation with all the electrons."}, "notes": ["Sites are numbered by element in the order of the structure's list, and are given only where an element's atoms differ by 0.05 e or more.", "A Bader charge is not an oxidation state: in a salt it's usually smaller, and in an alloy it also counts how the atoms share the space.", "Our own script averages the atoms' charges, and gives any maximum of the density on a bond between two like atoms of a non-metal or metalloid to those atoms.", "Electrons between the atoms, as in an electride, count as an atom's unless the density has a maximum there."], "values": {"mean_charges_e": {"Ti": 1.56, "Pd": -0.87, "Al": 1.93}, "charges_of_unlike_sites_e": {"Pd1": -0.84, "Pd2": -0.9}, "mean_basin_volumes_Å3": {"Ti": 9.3, "Pd": 18.4, "Al": 6.0}}, "structure": {"cell": {"a": 9.831, "b": 3.066, "c": 6.216, "beta": 108.39}, "sites": [["Ti", "2a", 0, 0, 0], ["Pd", "4i", 0.3432, 0, 0.1766], ["Pd", "4i", 0.3512, 0, 0.6689], ["Al", "2c", 0, 0, 0.5]], "relaxed_in": "r²SCAN", "starting_structure": "a calculated one from the Alexandria database"}, "ground_state": {"method": "r²SCAN", "program": "our DFT code", "energy_above_hull_meV_per_atom": 47, "magnetic_order": "none"}, "run_times": {"this_property": ["Our DFT code, r²SCAN single point with Bader charges (6 atoms, 972 k-points): 32 s on 4 vCPUs (Intel Xeon)."]}}